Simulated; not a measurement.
{"formula": "LiCeSnBr6", "space_group": "P-31c", "property": "band gap", "method": {"name": "HSE06, without phonons or spin–orbit coupling", "program": "dft", "known_error": "We have no test on such magnets, and in our tests on 44 magnetic insulators of 3d metals HSE06 missed the measured gap by 0.7 eV on average."}, "notes": ["The least direct gap is taken within one spin.", "Spin–orbit coupling, which is left out, splits a partly filled f shell, and may change this gap markedly.", "The remaining notes are on the crystal's structure and ground state.", "r²SCAN+U can choose the wrong magnetic order, or give one to a crystal that really has none."], "caution": "The crystal's structure or ground state is in some doubt; see the notes after the results.", "structure": {"cell": {"a": 7.181, "c": 13.099}, "sites": [["Li", "2c", "1/3", "2/3", 0.25], ["Ce", "2d", "2/3", "1/3", 0.25], ["Sn", "2b", 0, 0, 0], ["Br", "12i", 0.0165, 0.3543, 0.1272]], "relaxed_in": "r²SCAN+U (U = 1 eV on Ce)", "starting_structure": "a calculated one from the Alexandria database"}, "values": {"band_gap_eV": 3.54, "gap_type": "between opposite spins", "valence_top_at": "Γ", "conduction_bottom_at": "M", "least_direct_gap_eV": 3.72, "least_direct_gap_at": "Γ", "band_gap_with_spin_orbit_eV": null, "sizes_of_the_largest_moments_within_atomic_spheres_μB": {"Ce": 0.99}}, "ground_state": {"method": "r²SCAN+U", "program": "dft", "energy_above_hull_meV_per_atom": 41, "band_gap_eV": 2.1, "band_gap_with_spin_orbit_eV": 2.02, "magnetic_order": "ferromagnetic", "kind_of_order_is_decided_in_this_method": false}, "notes_on_the_results": {"notes": ["The valence top is in the minority spin, and the conduction bottom in the other.", "HSE06 with spin–orbit coupling isn't set up here for magnets. The change that the coupling makes in r²SCAN+U would leave a gap of 3.46 eV, but what it does to this partly filled shell there needn't hold in HSE06.", "The remaining notes are on the crystal's structure and ground state.", "The magnetic order is undecided, since the lowest states are too close to rank with confidence. The spins lie 7.2 Å or more apart and hardly couple, so they would be paramagnetic at all but the lowest temperatures."]}, "run_times": {"this_property": ["HSE06 single point with band energies (18 atoms, 18 k-points, bands at 2 k-points, spin-polarised): 3.0 min on 16 vCPUs (Intel Xeon)."]}}